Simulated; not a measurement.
{"formula": "CuAuSn6", "space_group": "C2/m", "property": "Bader charges", "method": {"name": "r²SCAN, with Bader's analysis of the density", "program": "our DFT code", "known_error": "In our tests on over 100 crystals, our DFT code's and VASP's mean charges of an element differed by 0.01 e in the median, and by about 0.3 e at most, in perchlorates, where our DFT code's match a calculation with all the electrons."}, "notes": ["Sites are numbered by element in the order of the structure's list, and are given only where an element's atoms differ by 0.05 e or more.", "A Bader charge is not an oxidation state: in a salt it's usually smaller, and in an alloy it also counts how the atoms share the space.", "Our own script averages the atoms' charges, and gives any maximum of the density on a bond between two like atoms of a non-metal or metalloid to those atoms.", "Electrons between the atoms, as in an electride, count as an atom's unless the density has a maximum there.", "The values leave out spin–orbit coupling.", "The remaining notes are on the crystal's structure and ground state.", "r²SCAN puts grey tin, the reference for Sn, about 0.1 eV per atom too far below white tin, the metal (against the real difference in Mehl et al., arXiv:2010.07168). So a metal's formation energy can be about 0.1 eV too high for each Sn atom, as our fit to measured intermetallics also finds, with a wide scatter. That changes its energy above the hull only where elemental Sn is a competing phase."], "structure": {"cell": {"a": 13.503, "b": 9.465, "c": 9.475, "beta": 135.51}, "sites": [["Cu", "4e", 0.25, 0.25, 0], ["Au", "4f", 0.25, 0.25, 0.5], ["Sn", "4i", 0.151, 0, 0.5019], ["Sn", "4i", 0.1611, 0, 0.8267], ["Sn", "8j", 0.0108, 0.3422, 0.8552], ["Sn", "8j", 0.1577, 0.3437, 0.6655]], "relaxed_in": "r²SCAN", "starting_structure": "a calculated one from the Alexandria database"}, "values": {"mean_charges_e": {"Cu": -0.46, "Au": -1.0, "Sn": 0.24}, "charges_of_unlike_sites_e": {"Sn1": 0.35, "Sn2": 0.15, "Sn3": 0.24, "Sn4": 0.24}, "mean_basin_volumes_Å3": {"Cu": 16.8, "Au": 26.7, "Sn": 27.8}}, "ground_state": {"method": "r²SCAN", "program": "our DFT code", "energy_above_hull_meV_per_atom": 104, "magnetic_order": "none"}, "run_times": {"this_property": ["Our DFT code, r²SCAN single point with Bader charges (16 atoms, 6×6×6 k-mesh): 55 s on 16 vCPUs (Intel Xeon)."]}}